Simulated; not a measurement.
{"formula": "YN", "space_group": "Fm-3m", "property": "a calculation that gave no result", "of": "the gap in a hybrid that is tuned to an exact condition in this crystal", "method": {"name": "an optimally tuned hybrid, starting from the crystal as relaxed in r²SCAN", "program": "Our DFT code; Quantum ESPRESSO 7.5 and the patched development version 8.0dev_s227 for the tuning; Wannier90 4.0.3", "in_general": "It is a PBE-based variant of Wing et al.'s hybrid (arXiv:2012.03278). Exact exchange has a share 1/ε∞ at long range. At short range it is tuned until removing an electron from a valence Wannier function costs its level's depth. Elements beyond Ni bring spin–orbit coupling. On 16 simple solids' measured cells, ours missed measured gaps by 0.13 eV on average, 0.4 at worst, allowing for omitted zero-point motion. Quantum ESPRESSO gives the energies, Wannier90 the function, pydefect the images' term and our DFT code the bands. Our own scripts find the share and the function's level and spread, and take spin–orbit coupling and off-mesh edges from a simpler hybrid."}, "notes": ["Its times may leave out other runs that it had begun."], "structure": {"cell": {"a": 4.896}, "sites": [["Y", "4a", 0, 0, 0], ["N", "4b", 0.5, 0.5, 0.5]], "relaxed_in": "r²SCAN", "starting_structure": "a measured one from the Crystallography Open Database"}, "notes_on_the_results": {"notes": ["No short-range share from 3 to 85% was found to meet the tuning's condition."]}, "run_times": {"this_calculation": ["Our DFT code, r²SCAN DFPT permittivity and Born charges with their ground state (2 atoms, 9×9×9 k-mesh, 12×12×12 k-mesh for the field's response in a reduced basis): 17 s on 4 vCPUs (AMD EPYC).", "pydefect, image-charge correction: 2 s on 4 vCPUs (AMD EPYC)."]}}